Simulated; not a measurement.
{"series": "The resistance of the (10-14) twin boundary in WC type conductors", "what_changes": "the conductor, and with it any crystal structure and the boundary's lowest form, such as which element lies on its plane", "about": "These values are gathered from the members' own records, and the series may have further members that aren't given here. A pair of members is compared in the methods that have both. The methods disagree on it if two put it in opposite orders, each by more than any stated margin, and it's otherwise too close to tell if one is within that margin. Signs are counted likewise. A percentage is null where the mean size is within the margin. Agreement between methods doesn't show that they're right.", "quantities": [{"quantity": "the specific resistance at 300 K, in fΩ m²", "methods_and_checks": [{"for": ["MoP (WC type)", "TaN (WC type)"], "about": "Landauer transmission from plane-wave DFT, in r²SCAN, PBEsol and LAK (the meta-GGA of Lebeda, Aschebrock and Kümmel), across one flat, ordered boundary that r²SCAN relaxed from potentials' proposals. The resistance leaves out the perfect crystals' ballistic one. We found no usable measurement of the resistance of a boundary or fault in such a compound. On elemental metals' clean boundaries this method missed its lab check, as in earlier studies, since real polycrystals resisted up to several times as much."}, {"for": ["WC (WC type)"], "about": "Landauer transmission from plane-wave DFT, in r²SCAN, PBEsol, LAK (the meta-GGA of Lebeda, Aschebrock and Kümmel) and PBEsol+SOC (with spin–orbit coupling), across one flat, ordered boundary that r²SCAN relaxed from potentials' proposals. The resistance leaves out the perfect crystals' ballistic one. We found no usable measurement of the resistance of a boundary or fault in such a compound. On elemental metals' clean boundaries this method missed its lab check, as in earlier studies, since real polycrystals resisted up to several times as much."}], "members": [{"member": "MoP (WC type)", "note": "Few or none of the search's random starts led straight to this form, so a lower one may well exist. In the transmission's longer slab r²SCAN leaves a force of 0.13 eV/Å on a relaxed atom.", "r²SCAN": 1.81, "PBEsol": 1.72, "LAK": 1.92}, {"member": "TaN (WC type)", "note": "Few or none of the search's random starts led straight to this form, so a lower one may well exist. In r²SCAN, PBEsol and LAK: a crystal has few channels. In LAK: a crystal's potential in the slab strays from its bulk's by over 0.15 eV somewhere, so the slab may be too short.", "r²SCAN": 292.0, "PBEsol": 230.0, "LAK": 348.0}, {"member": "WC (WC type)", "note": "In LAK: a crystal has few channels. ", "r²SCAN": 9.13, "PBEsol": 8.19, "LAK": 11.2, "PBEsol+SOC": 9.17}], "agreement": {"margin": 0.02, "all methods": {"on_each_member's_sign": {"agree": 3, "disagree": 0}, "on_each_pair's_order": {"agree": 3, "disagree": 0}}, "PBEsol against r²SCAN": {"on_each_member's_sign": {"agree": 3, "disagree": 0}, "on_each_pair's_order": {"agree": 3, "disagree": 0}, "mean_difference": -21.0, "mean_absolute_difference_as_percent_of_the_mean_size": 20.8, "mean_absolute_difference_in_changes_between_members_as_percent_of_their_mean_size": 21.3}, "LAK against r²SCAN": {"on_each_member's_sign": {"agree": 3, "disagree": 0}, "on_each_pair's_order": {"agree": 3, "disagree": 0}, "mean_difference": 19.4, "mean_absolute_difference_as_percent_of_the_mean_size": 19.2, "mean_absolute_difference_in_changes_between_members_as_percent_of_their_mean_size": 19.3}}}]}